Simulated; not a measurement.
{"formula": "CaMg30ZnO32", "space_group": "P4/mmm", "property": "orbital make-up of the electronic states", "method": {"name": "r²SCAN, with Löwdin's projections of the states", "program": "our DFT code", "known_error": "In our tests on 61 crystals, our DFT code and VASP agreed within 0.05 eV on a centre and 1 point on a share nine times in ten, but another choice of orbitals often changes a share by 10 to 60% of itself, and typically moves a centre by 0.1 eV, or by 0.3 for an early metal's d and 0.7 for a metal's p."}, "notes": ["Our DFT code projects the states on free atoms' orbitals, made orthogonal by Löwdin's method, and our own script averages over energy, so counts and shares are approximate.", "A shell's centre is the mean energy of the middle 80% of its filled states, over all its element's atoms, and its marks are the means around their 10% and 90% points. Its count includes its share of the bonds, so a formally empty shell has one too.", "What a shell has below the lowest energy that is counted, as in the 2s bands of N, O and F, is left out, so its count can be short.", "In our tests against measurement (in arXiv:1505.05245 and arXiv:2007.11150), r²SCAN put the d states of Zn and Cd 1.6 to 3.2 eV too high.", "Energies are from the valence-band top, and states are counted down to −12 eV, or −17 for Zn 3d. A shell may have gaps between its marks, so its centre is a mean and needn't be a level. Weight in a distant band can pull a mark far out, and the centre too.", "The shares of the highest filled and the lowest empty state are means over any states that are degenerate with them. Those within 0.3 eV can differ, since a flatter band nearby can outweigh that state.", "The empty d shell of Ca is projected on for the shares, and not for the counts.", "The d shell of Ca is wide enough to take in part of the neighbours' states, so its weight in the filled states can be too high.", "The remaining notes are on the crystal's structure and ground state.", "The gap in r²SCAN is typically 20 to 30% too narrow, by our tests."], "caution": "Some of these results are doubtful; see the notes after them.", "values": {"filled_shells": {"Zn 3d": {"electrons_per_atom": 10.0, "centre_eV": -4.17, "lower_mark_eV": -4.8, "upper_mark_eV": -1.8}, "O 2p": {"electrons_per_atom": 5.5, "centre_eV": -1.99, "lower_mark_eV": -4.0, "upper_mark_eV": -0.7}}, "shares_within_0.3_eV_of_the_valence_band_top_percent": {"O 2p": 86, "Zn 3d": 12, "the rest": 2}, "shares_within_0.3_eV_of_the_conduction_band_bottom_percent": {"O 2p": 5, "the rest": 95}, "shares_of_the_highest_filled_state_percent": {"O 2p": 86, "Zn 3d": 12, "the rest": 2}, "shares_of_the_lowest_empty_state_percent": {"O 2p": 1, "the rest": 99}}, "structure": {"cell": {"a": 8.459, "c": 8.461}, "sites": [["Ca", "1a", 0, 0, 0], ["Mg", "1b", 0, 0, 0.5], ["Mg", "1d", 0.5, 0.5, 0.5], ["Mg", "2e", 0, 0.5, 0.5], ["Mg", "2f", 0, 0.5, 0], ["Mg", "4j", 0.2531, 0.2531, 0], ["Mg", "4k", 0.2504, 0.2504, 0.5], ["Mg", "8s", 0.2531, 0, 0.253], ["Mg", "8t", 0.2504, 0.5, 0.2503], ["Zn", "1c", 0.5, 0.5, 0], ["O", "2g", 0, 0, 0.2626], ["O", "2h", 0.5, 0.5, 0.2537], ["O", "4i", 0, 0.5, 0.2523], ["O", "4l", 0.2625, 0, 0], ["O", "4m", 0.2521, 0, 0.5], ["O", "4n", 0.2494, 0.5, 0], ["O", "4o", 0.2504, 0.5, 0.5], ["O", "8r", 0.2502, 0.2502, 0.2497]], "relaxed_in": "r²SCAN", "starting_structure": "a calculated one from the Materials Project"}, "ground_state": {"method": "r²SCAN", "program": "our DFT code", "energy_above_hull_meV_per_atom": 19, "magnetic_order": "none"}, "notes_on_the_results": {"notes": ["The rest of the states lies in shells that aren't named, such as most elements' outer s, or in no orbital, as between the atoms. At the conduction-band bottom it is so large that the named shells are a poor description. Most metals' empty p shells aren't projected on, so their neighbours' counts and shares take in part of that weight."]}, "run_times": {"this_property": ["Our DFT code, r²SCAN single point with density of states, 2 runs (64 atoms, 3×3×3 k-mesh, 7×7×7 k-mesh for the density of states): 63 to 99 s each on 16 vCPUs.", "Of these, the runs added for the analysis of the shells (methods run: r²SCAN) used 26 vCPU-minutes.", "Of these, the runs added for the analysis of the band edges (methods run: r²SCAN) used 17 vCPU-minutes.", "A calculation may also rest on runs that weren't added for it."]}}